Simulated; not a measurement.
{"formula": "CaNi4B", "space_group": "P6/mmm", "property": "surface energy and work function", "of": {"face": "(1 0 -1 1)", "termination": "half a plane of Ca, with Ni at 0.61 Å beneath it as cut"}, "method": {"name": "r²SCAN on a slab", "program": "dft", "known_error": "In our r²SCAN tests, work functions were 0.2 eV too low on average and up to 0.7 (37 faces of 16 crystals), and five elements' mean surface energies within 21% of measurement; compounds' are untested."}, "notes": ["The slab has no spin, so any moment that Ni would take up at the face is left out.", "The surface stress is rough: in our test on one face of a metal, it went from 0.8 to 1.9 N/m with the mesh and the thickness.", "The cut leaves half of one plane on each side, and a face that ends in a whole plane can have very different values.", "The cut breaks 29.9 Ca–Ni (2.86 to 3.20 Å), 24.9 Ni–Ni (2.46 to 2.88 Å), 7.5 Ca–B (2.88 Å), 5.0 Ni–B (2.00 Å) and 2.5 Ca–Ca (3.39 Å) bonds per nm², for the two new faces together.", "The slab is bare and stoichiometric. A learned potential (PET-OMat) chose its cut and starting positions, from which r²SCAN relaxed it. A reconstruction may have been missed, and no other thickness was tried."], "structure": {"cell": {"a": 4.995, "c": 6.776}, "sites": [["Ca", "1a", 0, 0, 0], ["Ca", "1b", 0, 0, 0.5], ["Ni", "2c", "1/3", "2/3", 0], ["Ni", "6i", 0.5, 0, 0.2946], ["B", "2d", "1/3", "2/3", 0.5]], "relaxed_in": "r²SCAN", "starting_structure": "a measured one from the Crystallography Open Database", "slab": {"atoms": 72, "thickness_A": 10.9, "surface_cell": {"a": 8.42, "b": 9.99, "gamma": 107.3}}}, "values": {"surface_energy_J_per_m2": 1.89, "work_function_eV": 3.59, "tensile_surface_stress_averaged_over_directions_N_per_m": 1.5, "outer_atoms_move_out_from_slab_middle_A": {"Ca": 0.15}}, "ground_state": {"method": "r²SCAN", "program": "dft", "energy_above_hull_meV_per_atom": 0, "magnetic_order": "none"}, "notes_on_the_results": {"notes": ["Another cut of this face gives 1.91 J/m², as the mean of its two sides."]}, "run_times": {"this_property": ["The learned potential PET-OMat, first guess at the structure, which DFT may not use (12 atoms): 9 s on 4 vCPUs (AMD EPYC).", "The learned potential PET-OMat, screening and relaxations of candidate slabs, 3 runs (at most 112 atoms): from 86 s (1 face) to 4.1 min (12 faces) on 16 vCPUs (AMD EPYC), summing to 7.7 min.", "r²SCAN relaxation in a fixed cell, 4 runs (cell with vacuum): from 29 s (24 atoms, 64 k-points, 5 steps) to 2.0 min (72 atoms, 20 k-points, 4 steps) on 16 vCPUs (AMD EPYC), summing to 5.3 min.", "r²SCAN single point, 5 runs: from 62 s (12 atoms, 2,178 k-points) to 2.6 min (72 atoms, 42 k-points, cell with vacuum) on 16 vCPUs, summing to 7.9 min.", "r²SCAN single point, 3 runs: from 24 s (12 atoms, 1,210 k-points) to 96 s (12 atoms, 1,320 k-points) on 4 vCPUs (AMD EPYC), summing to 2.9 min.", "Together these used 5.8 vCPU-hours.", "These runs were for 4 cuts of its faces together."]}}